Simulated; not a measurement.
{"step": "H in the O vacancy + H on a nearby anion → the vacancy + H₂, in a cell of charge +2", "site": "a vacancy of O", "place": "6.7 Å into the amorphous InGaZn₄O₇ from interface 2, amorphous InGaZn₄O₇ over amorphous Al₂O₃", "stack": "amorphous Al₂O₃ on amorphous InGaZn₄O₇", "series": ["the reactions of one O vacancy (at O71, a vacancy of O) in a stack of amorphous Al₂O₃ on amorphous InGaZn₄O₇, by the reagent", "the step H in the O vacancy + H on a nearby anion → the vacancy + H₂, in a cell of charge +2, at the O vacancy of amorphous InGaZn₄O₇ in a stack of amorphous Al₂O₃ on amorphous InGaZn₄O₇, by its depth at interface 2, amorphous InGaZn₄O₇ over amorphous Al₂O₃"], "model": "The clean cell has 273 atoms and is 11.0 × 11.0 Å in the plane. It repeats 14 Å of amorphous InGaZn₄O₇ and 11 Å of amorphous Al₂O₃, with no vacuum. The periodic stack has 14 Å of amorphous InGaZn₄O₇ and 11 Å of amorphous Al₂O₃, with two abrupt interfaces and no hydrogen. Both glasses were melted and quenched together, with walls to keep their cations from mixing, on the learned potential NEP89, and then annealed on the learned potential PET-MAD, while a restraint kept the layers from polarising along the normal. This one was chosen from 10 that r²SCAN relaxed, by their energies, gaps, built-in fields and odd coordinations. r²SCAN aged it by keeping whichever of 490 local disturbances lowered it, and relaxed its atoms and its period at a fixed area. The disorder of so small a cell leaves a built-in field of about 0.6 V/nm in the amorphous Al₂O₃, in r²SCAN. It is one model of many possible local structures.", "method": "Plane-wave PAW DFT in our DFT code, with waves that fade out about a cutoff of 510 eV and end at 561, the one k-point (¼, ¼, ¼) and 0.01 eV of Gaussian smearing. A model of springs sketched routes for this step, with its possible partners and the sides from which they meet. PET-MAD and another learned potential followed those, and proposed 8 routes. The meta-GGA r²SCAN took a single point at each one's top, and relaxed the ends of each, with all atoms free in a fixed lattice. It ran a climbing-image nudged elastic band of five inner images on 2 of them, and the one with about the lowest top is given, with a preference for the named bonds and for low ends. That path dipped under an end, so it was run again from the dip. The screened hybrid HSE06 then relaxed that route's ends and band again. The values in the double range-separated hybrid HISS are single points on HSE06's structures. A charge's periodic images are removed by this study's own solution of Komsa and Pasquarello's model for layered dielectrics. A band edge is the bulk's in the same functional, lined up by the potential in its layer. Every functional's start, top and end were solved with a search for lower electronic states. This is one step at one site of one model, and another mechanism can be lower. The energies have no vibrations, tunnelling or temperature.", "known_errors": "Against 10 measured activation energies of H₂'s reaction with dangling bonds and of the H's loss, with zero-point terms, HSE06 was 0.35 eV off on average (16% of their size). That missed our marks, but beat predicting no change between like cases. The others' mean misses were: HISS 0.36 eV (17%), r²SCAN 0.39 eV (18%). At the Si and Ge of a channel, its barriers counted from H₂ in the gas were on average 0.33 eV too low (21%), and its energies to free an H atom 0.48 eV too high (18%). Some of the measured barriers count from H₂ dissolved in the oxide, which could move that first error by 0.1 eV (6%) either way. Those are all in Si, SiGe, SiC or SiO₂, and no other material's, passivant's or step's energy was checked. In 162 cases drawn at random, a wider search from another seed found a top over 0.1 eV lower in r²SCAN for 11, by up to 1.05 eV (65% of its barrier). In 124 cases, VASP's r²SCAN barrier on the same structures differed by 0.01 eV on average (0.9%).", "notes": ["In HSE06 and r²SCAN an atom over 5 Å away moves by over 0.4 Å between the ends, so the energies may include a change in the stack itself.", "The two paths differ in whether Zn47–O139 changes, so some of the functionals' spread may come from that."], "conventions": "The reaction energy is the end's less the start's. Each is this route's own local minimum, with the reactants or the products side by side, and their lowest form can lie well under it. Atoms keep their numbers in the clean stack, but for added ones and the site's own H, which follow those, and z runs across the layers. Each near atom is given in one periodic image, so a bond may cross the cell's edge. An IAO charge is an atom's charge in our DFT code's intrinsic atomic orbitals. This thin cell's gap is wider than the bulk's, so it can hold a carrier on atoms that it would leave in a thick layer.", "bonds_in_HSE06": {"broken": ["Ga2–H274", "In15–O121", "Zn41–O208", "Zn43–O223", "Zn50–O117", "Zn53–O143", "O99–H275", "Al168–O222"], "formed": ["Ga2–O143", "In15–O203", "Zn43–O117", "Zn50–O99", "Zn53–O91", "H274–H275"]}, "barrier_eV": {"HSE06": 1.5, "HISS": 1.56, "r²SCAN": 1.56}, "reverse_barrier_eV": {"r²SCAN": 0.75}, "reaction_energy_eV": {"HSE06": 0.92, "HISS": 0.92, "r²SCAN": 0.82}, "agreement_of_the_functionals": {"spread_of_the_barrier": "0.06 eV, or 4% of HSE06's barrier", "all_give_the_reaction_energy_one_sign": true}, "paths": {"HSE06": {"distance_along_it_angstrom": [0.0, 1.42, 2.89, 4.32, 5.62, 7.02, 8.08], "uncorrected_energy_eV": [0.0, 0.22, 0.11, 1.61, 0.96, 0.96, 0.94], "lengths_angstrom": {"Ga2–O143": [3.42, 3.08, 2.04, 2.04, 1.93, 1.93, 1.92], "Ga2–H274": [1.71, 1.94, 3.08, 2.88, 2.59, 2.93, 3.0], "In15–O121": [2.25, 2.66, 3.37, 3.39, 3.52, 3.53, 3.6], "In15–O203": [3.42, 2.35, 2.22, 2.22, 2.21, 2.21, 2.21], "In18–H274": [2.1, 2.03, 1.81, 2.21, 2.54, 2.4, 2.29], "Zn41–O208": [2.15, 2.19, 2.62, 2.62, 2.65, 2.69, 2.72], "Zn43–O117": [3.12, 3.11, 3.11, 3.1, 3.02, 2.16, 2.14], "Zn43–O223": [2.03, 2.03, 2.04, 2.05, 2.07, 3.04, 3.09], "Zn50–O99": [3.47, 3.47, 3.47, 3.41, 2.78, 2.05, 2.05], "Zn50–O117": [2.03, 2.04, 2.04, 2.05, 2.15, 2.8, 2.82], "Zn53–O91": [3.21, 3.09, 2.84, 2.87, 2.16, 2.16, 2.16], "Zn53–O143": [1.94, 1.95, 2.18, 2.17, 2.81, 2.82, 2.85], "Zn56–H274": [2.26, 2.04, 1.75, 2.18, 2.4, 2.34, 3.13], "O99–H275": [0.98, 0.98, 0.97, 1.35, 2.42, 2.54, 3.03], "Al168–O222": [2.01, 2.67, 2.71, 2.71, 2.7, 2.71, 2.71], "H274–H275": [2.52, 2.56, 2.52, 0.95, 0.75, 0.75, 0.76]}}, "r²SCAN": {"distance_along_it_angstrom": [0.0, 1.03, 2.69, 3.89, 5.08, 5.85, 6.93], "uncorrected_energy_eV": [0.0, 0.13, 1.6, 0.95, 0.89, 0.84, 0.83], "lengths_angstrom": {"Ga2–O143": [3.43, 3.38, 2.88, 2.07, 1.93, 1.93, 1.93], "Ga2–H274": [1.69, 1.7, 1.97, 2.5, 2.62, 2.67, 2.96], "In15–O121": [2.25, 2.37, 2.69, 3.19, 3.57, 3.53, 3.58], "In15–O203": [3.43, 2.64, 2.31, 2.22, 2.21, 2.21, 2.21], "In18–H274": [2.07, 2.09, 2.54, 2.55, 2.57, 2.46, 2.28], "Zn41–O208": [2.15, 2.13, 2.22, 2.38, 2.55, 2.54, 2.57], "Zn43–O117": [3.15, 3.14, 3.13, 3.08, 2.75, 2.2, 2.15], "Zn43–O223": [2.02, 2.03, 2.04, 2.06, 2.31, 2.99, 3.13], "Zn47–O139": [2.29, 2.34, 2.61, 2.6, 2.62, 2.6, 2.61], "Zn50–O99": [3.44, 3.45, 3.51, 2.84, 2.19, 2.05, 2.03], "Zn50–O117": [2.03, 2.03, 2.04, 2.12, 2.57, 2.77, 2.82], "Zn53–O91": [3.18, 3.11, 3.13, 2.96, 2.16, 2.17, 2.16], "Zn53–O143": [1.95, 1.95, 1.97, 2.11, 2.81, 2.79, 2.82], "Zn56–H274": [2.32, 2.36, 2.69, 2.39, 2.4, 2.38, 3.13], "O99–H275": [0.99, 0.99, 1.48, 2.44, 2.51, 2.48, 3.03], "Al168–O222": [2.01, 2.43, 2.69, 2.72, 2.71, 2.72, 2.72], "H274–H275": [2.48, 2.48, 0.88, 0.75, 0.76, 0.75, 0.76]}}}, "hydrogen's_vibrations_in_r²SCAN": {"moving_atoms_with_all_others_held": ["H274", "H275"], "harmonic_modes_per_cm": {"start": [647, 882, 900, 1028, 1455, 3232], "top": ["272i", 503, 643, 1165, 1295, 2301], "end": [247, 358, 448, 557, 741, 4117]}, "zero_point_energy_to_add_eV": {"barrier": {"H": -0.139, "D": -0.098}, "reverse_barrier": {"H": -0.035, "D": -0.025}, "reaction_energy": {"H": -0.104, "D": -0.074}}}, "rates": {"about": "Estimates as (kT/h) exp(−barrier/kT), with any zero-point term above, and with no entropy or tunnelling. They are for atoms that already lie as at that end, so the supply of a reactant isn't in them. A barrier under 0.15 eV has none, nor has a path with no top between its ends, or an end that is held or that lies over a dip. The isotope ratio is from the harmonic partition functions of the modes above. An error of 0.1 eV is a factor of 18 at 125 °C, and of 6 at 400 °C.", "forward at 125 °C": {"log10_per_second": {"HSE06": -4.3, "HISS": -5.1, "r²SCAN": -5.1}, "spread_in_decades": 0.8, "rate_over_that_with_D_for_every_moving_H": 3.2}, "forward at 400 °C": {"log10_per_second": {"HSE06": 3.0, "HISS": 2.5, "r²SCAN": 2.5}, "spread_in_decades": 0.5, "rate_over_that_with_D_for_every_moving_H": 2.1}, "reverse at 125 °C": {"log10_per_second": {"r²SCAN": 3.9}, "spread_in_decades": 2.1, "rate_over_that_with_D_for_every_moving_H": 2.2}, "reverse at 400 °C": {"log10_per_second": {"r²SCAN": 7.8}, "spread_in_decades": 1.3, "rate_over_that_with_D_for_every_moving_H": 2.0}}, "electrons_in_HSE06": {"gap of amorphous InGaZn₄O₇, eV": 2.47, "start": {"iao_charges": {"H274": -0.25, "H275": 0.36, "Ga2": 0.81, "Zn56": 1.46, "In18": 1.13, "O99": -0.88}, "localised orbitals over the valence edge of amorphous InGaZn₄O₇": [{"eV": 3.54, "spin": "both", "filling": 0.0, "largest_shares": {"In18": 0.12, "H274": 0.06, "O224": 0.05, "O105": 0.04}}]}, "top": {"iao_charges": {"H274": -0.23, "H275": 0.2, "Ga2": 0.95, "Zn56": 1.47, "In18": 1.14, "O99": -0.97}, "localised orbitals over the valence edge of amorphous InGaZn₄O₇": [{"eV": 3.83, "spin": "both", "filling": 0.0, "largest_shares": {"In18": 0.13, "O224": 0.05, "O105": 0.04, "H274": 0.04}}]}, "end": {"iao_charges": {"H274": -0.01, "H275": 0.05, "Ga2": 0.96, "Zn56": 1.45, "In18": 1.13, "O99": -1.07}, "localised orbitals over the valence edge of amorphous InGaZn₄O₇": [{"eV": 3.69, "spin": "both", "filling": 0.0, "largest_shares": {"In18": 0.13, "O224": 0.05, "O105": 0.05, "In16": 0.04}}]}}, "ends_in_HSE06": {"start": [{"atom": "H274", "bonds_angstrom": {"Ga2": 1.707, "In18": 2.096}, "bond_angles_degrees": [125.5]}, {"atom": "H275", "bonds_angstrom": {"O99": 0.984}}, {"atom": "Ga2", "bonds_angstrom": {"H274": 1.707, "O119": 1.798, "O208": 1.799, "O121": 1.848}, "bond_angles_degrees": [96.6, 107.6, 108.8, 111.8, 112.2, 118.6]}, {"atom": "Zn56", "bonds_angstrom": {"O93": 1.855, "O125": 1.87, "O121": 1.98}, "bond_angles_degrees": [111.3, 117.5, 125.7]}, {"atom": "In18", "bonds_angstrom": {"O224": 2.057, "H274": 2.096, "O105": 2.1, "O99": 2.136, "O108": 2.137}}, {"atom": "O99", "bonds_angstrom": {"H275": 0.984, "In18": 2.136, "Zn35": 2.15}, "bond_angles_degrees": [86.1, 105.9, 112.8]}], "end": [{"atom": "H274", "bonds_angstrom": {"H275": 0.755}}, {"atom": "H275", "bonds_angstrom": {"H274": 0.755}}, {"atom": "Ga2", "bonds_angstrom": {"O121": 1.801, "O208": 1.819, "O119": 1.82, "O143": 1.917}, "bond_angles_degrees": [99.8, 104.3, 104.4, 114.6, 115.0, 118.2]}, {"atom": "Zn56", "bonds_angstrom": {"O125": 1.856, "O121": 1.87, "O93": 1.879}, "bond_angles_degrees": [108.9, 123.2, 125.7]}, {"atom": "In18", "bonds_angstrom": {"O224": 2.06, "O105": 2.086, "O108": 2.099, "O99": 2.1}, "bond_angles_degrees": [90.9, 91.8, 102.2, 105.2, 107.7, 145.6]}, {"atom": "O99", "bonds_angstrom": {"Zn50": 2.048, "Zn35": 2.085, "In18": 2.1, "In16": 2.263}, "bond_angles_degrees": [103.9, 105.0, 108.1, 108.5, 114.0, 116.5]}]}, "near_atoms_in_HSE06_angstrom": {"start": {"H275": [0.72, 0.88, -0.3], "H274": [-0.65, -0.83, 0.95], "O99": [0.07, 0.98, -1.03], "In18": [-1.83, 0.46, -0.2], "In16": [1.58, -0.81, -1.62], "O86": [2.35, 0.15, 0.04], "O105": [-1.65, 1.71, 1.47], "Zn35": [0.48, 3.09, -0.9], "O83": [0.06, -2.02, -2.19], "Zn56": [-0.63, -3.05, 1.36], "Zn57": [0.14, 2.35, 2.28], "O121": [0.4, -2.32, 2.88], "O224": [-2.83, -0.92, -1.37], "Zn51": [2.5, 0.63, 1.97], "O119": [0.91, 0.66, 3.06], "Ga2": [-0.28, -0.62, 2.6], "O106": [1.08, 3.3, 0.91], "O108": [-3.21, 1.91, -0.95], "O208": [-1.83, -0.46, 3.5], "Zn36": [3.59, 1.24, -1.13], "O125": [-2.47, -3.01, 1.7], "O93": [0.23, -4.25, 0.24], "In12": [-2.46, 3.53, 0.66], "Zn41": [-3.45, -1.59, 2.65], "Zn50": [-0.85, 1.53, -4.33], "Zn49": [2.13, -3.25, 2.6], "In21": [-4.2, 0.42, -2.35], "O91": [0.18, 3.29, 3.89], "Zn60": [-1.11, -5.1, -0.86], "Zn40": [0.57, 5.12, 1.55], "O143": [1.51, -1.27, 5.44], "O253": [-1.44, 5.0, 1.61], "Zn53": [1.29, 0.65, 5.34], "Zn27": [-2.21, -4.69, 2.77], "Zn31": [-1.78, -0.04, 5.47], "In15": [-0.02, -2.76, 5.05], "O117": [-1.87, 1.66, -6.09], "Zn43": [1.13, 2.44, -6.39], "O203": [1.03, -2.78, 8.31], "O223": [1.98, 2.48, -8.23], "O222": [2.43, -1.2, 10.2], "Al168": [3.74, 0.33, 10.1]}, "top, those over 0.1 Å from the start": {"H275": [0.0, 0.0, 0.0], "H274": [-0.31, -0.69, 0.57], "O99": [-0.01, 0.84, -1.05], "In18": [-1.96, 0.51, -0.27], "In16": [1.53, -0.68, -1.56], "O86": [2.58, 0.11, 0.04], "Zn35": [0.49, 2.8, -0.86], "Zn56": [-0.57, -2.8, 1.09], "Zn57": [0.19, 2.26, 2.27], "O121": [0.67, -2.21, 2.38], "O224": [-2.89, -0.99, -1.33], "Zn51": [2.66, 0.67, 1.91], "O119": [1.18, 0.77, 3.18], "Ga2": [0.3, -0.8, 3.39], "O108": [-3.26, 1.95, -1.06], "O208": [-1.44, -0.39, 3.66], "Zn36": [3.67, 1.24, -1.2], "O125": [-2.37, -2.92, 1.63], "In12": [-2.43, 3.58, 0.73], "Zn41": [-3.47, -1.62, 2.54], "Zn49": [2.16, -3.37, 2.54], "O91": [0.24, 3.21, 3.92], "Zn60": [-1.04, -5.12, -0.95], "O143": [1.35, -1.24, 5.08], "O253": [-1.4, 4.98, 1.77], "Zn53": [1.32, 0.93, 5.26], "Zn27": [-2.07, -4.53, 2.77], "In15": [-0.06, -2.92, 5.61], "O203": [0.76, -2.77, 7.66], "O222": [2.06, -1.52, 10.02], "Al168": [3.89, 0.48, 10.06]}, "end, those over 0.1 Å from the start": {"H275": [0.11, -0.77, 0.9], "H274": [0.15, -0.09, 0.57], "O99": [-0.15, 0.99, -1.55], "In18": [-1.84, 0.56, -0.37], "In16": [1.48, -0.59, -1.6], "O86": [2.52, 0.19, 0.0], "O105": [-1.57, 1.65, 1.38], "Zn35": [0.5, 2.86, -0.9], "Zn57": [0.18, 2.24, 2.27], "O121": [0.68, -2.11, 2.24], "O224": [-2.84, -1.01, -1.27], "Zn51": [2.66, 0.69, 1.88], "O119": [1.2, 0.75, 3.15], "Ga2": [0.35, -0.83, 3.47], "O106": [1.11, 3.2, 0.9], "O108": [-3.24, 1.95, -1.08], "O208": [-1.4, -0.38, 3.66], "Zn36": [3.7, 1.26, -1.21], "In12": [-2.42, 3.57, 0.74], "Zn41": [-3.51, -1.65, 2.53], "Zn50": [-0.78, 1.33, -3.47], "Zn49": [2.13, -3.35, 2.54], "O91": [0.28, 3.07, 4.03], "Zn60": [-1.06, -5.08, -1.0], "Zn40": [0.59, 5.05, 1.43], "O143": [1.32, -1.41, 5.03], "O253": [-1.37, 4.87, 1.88], "Zn53": [1.24, 1.44, 5.06], "Zn27": [-2.12, -4.63, 2.82], "In15": [-0.08, -2.97, 5.66], "O117": [-1.78, 1.75, -6.07], "Zn43": [0.25, 2.41, -5.83], "O203": [0.77, -2.77, 7.69], "O223": [2.05, 2.43, -8.35], "O222": [2.07, -1.51, 10.01], "Al168": [3.88, 0.5, 10.06]}}, "other_routes_in_r²SCAN": ["Its top lies 0.83 eV under the given one's, and in it O119–H274 also forms and H274–H275 doesn't change as named.", "Its end relaxed to quite another structure."], "run_times": ["r²SCAN relaxation in our DFT code (273 atoms): 41 s on 16 vCPUs (AMD EPYC).", "r²SCAN single point with a search for lower states in our DFT code, 4 runs (273 to 274 atoms): 136 to 190 s each on 16 vCPUs (AMD EPYC, Intel Xeon).", "sketches of the reaction's routes from a model of springs: 6 s on 2 vCPUs (AMD EPYC).", "searches for saddles and their ends with a learned potential, and not DFT (274 atoms): 76 s on one shared H100.", "r²SCAN single point in our DFT code, 8 runs (274 atoms): 62 to 111 s each on 16 vCPUs (Intel Xeon).", "r²SCAN relaxation of a reaction's end in our DFT code, 18 runs (274 atoms): 94 to 396 s each on 16 vCPUs (AMD EPYC, Intel Xeon).", "search of the reaction's routes with the learned potential PET-MAD (274 atoms): 1,640 s on 16 vCPUs (AMD EPYC).", "r²SCAN elastic band in our DFT code, 3 runs (274 atoms): 1,267 to 1,989 s each on 16 vCPUs (Intel Xeon).", "HSE06 relaxation in our DFT code (273 atoms): 400 s on 16 vCPUs (AMD EPYC).", "HSE06 single point with a search for lower states in our DFT code (273 atoms): 607 s on 32 vCPUs (AMD EPYC).", "HSE06 relaxation of a reaction's end in our DFT code, 2 runs (274 atoms): 15 to 16 s each on one H200.", "HSE06 elastic band in our DFT code (274 atoms): 115 s on one H200.", "HSE06 single point with a search for lower states in our DFT code, 3 runs (274 atoms): 35 to 40 s each on one H200.", "HISS single point with a search for lower states in our DFT code, 3 runs (274 atoms): 50 to 60 s each on one H200.", "HISS single point with a search for lower states in our DFT code (273 atoms): 625 s on 32 vCPUs (AMD EPYC).", "r²SCAN displacements of hydrogen in our DFT code, 3 runs (274 atoms): 258 to 682 s each on 16 vCPUs (AMD EPYC, Intel Xeon)."]}